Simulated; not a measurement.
{"formula": "TaNb2Mn3", "space_group": "P4/mmm", "property": "surface energy and work function", "of": {"face": "(0 0 1)", "terminations": ["Mn, with Nb at 1.53 Å, Mn at 3.05 Å and Ta at 4.58 Å beneath it as cut", "Nb, with Mn at 1.53 Å and Ta at 3.05 Å beneath it as cut"]}, "method": {"name": "r²SCAN on a slab", "program": "dft", "known_error": "In our r²SCAN tests, work functions were 0.2 eV too low on average and up to 0.7 (37 faces of 16 crystals), and five elements' mean surface energies within 21% of measurement; compounds' are untested."}, "notes": ["The slab has no spin, so any moment that Mn would take up at the face is left out.", "The surface stress is rough: in our test on one face of a metal, it went from 0.8 to 1.9 N/m with the mesh and the thickness.", "The cut breaks 43.0 Nb–Mn (2.64 Å), 10.8 Mn–Mn (3.05 Å) and 10.8 Nb–Nb (3.05 Å) bonds per nm², for the two new faces together.", "The slab's two sides differ, so its energy and stress are their means, and any pair of numbers is in the order of the terminations.", "The slab is bare and stoichiometric. A learned potential (PET-OMat) chose its cut and starting positions, from which r²SCAN relaxed it, with its middle held. A reconstruction may have been missed, and no other thickness was tried.", "The values leave out spin–orbit coupling."], "values": {"mean_surface_energy_J_per_m2": 3.57, "work_function_eV": [3.85, 4.34], "mean_tensile_surface_stress_averaged_over_directions_N_per_m": 2.6, "outer_atoms_move_out_from_slab_middle_A": [{"Mn": -0.25}, {"Nb": -0.08}]}, "structure": {"cell": {"a": 3.049, "c": 9.15}, "sites": [["Ta", "1a", 0, 0, 0], ["Nb", "2g", 0, 0, 0.3332], ["Mn", "1d", 0.5, 0.5, 0.5], ["Mn", "2h", 0.5, 0.5, 0.1662]], "relaxed_in": "r²SCAN", "starting_structure": "a calculated one from the Alexandria database", "slab": {"atoms": 12, "thickness_A": 18.3, "surface_cell": {"a": 3.05, "b": 3.05, "gamma": 90.0}}}, "ground_state": {"method": "r²SCAN", "program": "dft", "energy_above_hull_meV_per_atom": 33, "magnetic_order": "none"}, "notes_on_the_results": {"notes": ["Another cut of this face gives 3.63 J/m², as the mean of its two sides."]}, "run_times": {"this_property": ["The learned potential PET-OMat, first guess at the structure, which DFT may not use (6 atoms): 6 s on 4 vCPUs (AMD EPYC).", "The learned potential PET-OMat, screening and relaxations of candidate slabs, 3 runs (at most 112 atoms): from 20 s (1 face) to 3.0 min (14 faces) on 16 vCPUs, summing to 4.3 min.", "r²SCAN relaxation in a fixed cell, 5 runs (cell with vacuum): from 32 s (12 atoms, 144 k-points, 5 steps) to 1.9 min (60 atoms, 24 k-points, 7 steps) on 16 vCPUs (Intel Xeon), summing to 5.6 min.", "r²SCAN single point, 4 runs: from 14 s (12 atoms, 1,188 k-points) to 48 s (60 atoms, 54 k-points, cell with vacuum) on 16 vCPUs (AMD EPYC), summing to 2.0 min.", "r²SCAN single point, 5 runs: from 38 s (6 atoms, 2,592 k-points) to 1.7 min (6 atoms, 2,790 k-points) on 4 vCPUs (Intel Xeon), summing to 6.1 min.", "Together these used 3.6 vCPU-hours.", "These runs were for 5 cuts of its faces together."]}}